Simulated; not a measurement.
{"formula": "SrMgCu2Ga2", "space_group": "P-3m1", "property": "optical response and colour of a metal", "method": {"name": "r²SCAN", "program": "dft", "known_error": "In our tests on 21 metals, its reflectance near 633 nm missed the measured one by 4 percentage points in the median, but by 19 to 28 in copper, TiN and AuAl₂, and in an earlier test by 38 in VN."}, "notes": ["The spectrum is that of independent particles, without local fields or spin–orbit coupling. The free electrons' damping isn't calculated, but taken as 0.1 eV. The transitions between bands are smeared by 0.1 eV, and their lifetimes, which would smooth peaks and dips, are left out.", "A reflectance is a flat surface's at normal incidence, and the colour is that of its mirror reflection in daylight. They and ε are means over polarisations. The film is free-standing and has that mean ε, and the sunlight is AM1.5G. The sphere is far smaller than the wavelength, and a value for a range is a mean over photon energy. The dip is the lowest clear local minimum from 390 to 750 nm, and its place is only rough.", "r²SCAN puts the filled d bands of Cu too high, so any transitions from them begin too low, in a true metal by some tenths of an eV.", "The lowest plasmon is taken as the first energy at which ε₁ rises through zero with an ε₂ under 2, or under 5 if that zero is sharp. The strongest peak of energy loss can lie far higher. Over 8 eV ε₁ often grazes zero, so the plasmon can be many eV wide, and another zero could have counted. Its energy hasn't been tested against measurement."], "values": {"unscreened_plasma_energy_of_free_electrons_eV": 5.42, "least_unscreened_plasma_energy_over_polarisations_eV": 1.76, "polarisation_of_plasmon_and_onset": "across c", "lowest_plasmon_eV": 12.51, "interband_onset_eV": null, "reflectance_percent": {"450 nm": 56, "550 nm": 47, "633 nm": 63, "650 nm": 65}, "permittivity_at_633_nm": {"ε1": -2.0, "ε2": 20}, "dip_in_reflectance": {"wavelength_nm": 540, "reflectance_percent": 47}, "interband_ε2": {"0.5 eV": 17, "0.75 eV": 30, "1 eV": 26, "1.25 eV": 12, "1.5 eV": 13, "2 eV": 19, "3 eV": 12, "5 eV": 5.7}, "plasmonic_quality_−ε1/ε2_at_633_nm": 0.1, "colour_CIELAB": {"L*": 77, "a*": 10, "b*": -4, "C*": 11}, "sunlight_absorbed_by_an_opaque_piece_percent": 36, "daylight_through_a_10_nm_film_percent": 28, "width_of_hyperbolic_range_eV": 0.76, "absorption_of_a_small_sphere_in_water_um2_per_um3": {"400 to 700 nm": 19, "700 to 1350 nm": 3.3}, "mean_interband_ε2_from_800_to_2500_nm": 20}, "structure": {"cell": {"a": 4.288, "c": 7.347}, "sites": [["Sr", "1a", 0, 0, 0], ["Mg", "1b", 0, 0, 0.5], ["Cu", "2d", "1/3", "2/3", 0.3353], ["Ga", "2d", "1/3", "2/3", 0.6935]], "relaxed_in": "r²SCAN", "starting_structure": "a calculated one from the Alexandria database"}, "ground_state": {"method": "r²SCAN", "program": "dft", "energy_above_hull_meV_per_atom": 32, "magnetic_order": "none"}, "notes_on_the_results": {"notes": ["The free electrons' plasma energy is 5.42 eV (6.5 across c and 1.8 along c). The plasmon is given for light polarised across c, where the crystal conducts best. That polarisation's ε₁ first rises through zero at 2.28 eV, but with an ε₂ of 9.8 that is too damped to count as a plasmon. The lowest zero that is sharp, or has little loss, is the plasmon at 12.51 eV.", "Up to 8 eV, the mean ε₂ of the transitions between bands has local peaks of 31 at 0.8 eV and 20 at 1.9 eV. For light polarised across c, the ε₂ of the transitions between bands is already over 1 at 0.3 eV, the lowest energy that is looked at, so no onset is given. A clear window, in which it stays under 1 just above the plasmon, is looked for only where the plasmon lies under 5 eV.", "At 633 nm, by axis, ε is −7.3 + 8.0i across c and 8.7 + 45i along c.", "Between 0.5 and 5 eV, a small sphere of it in water absorbs with its most prominent peak at 2.10 eV, where its cross-section for each volume is 22 μm² per μm³ and ε is −3.5 + 7.5i for the polarisation that absorbs most. By 5 eV that cross-section has risen further, to 102. The sphere's plasmon needs ε₁ near −3.5 and a small ε₂.", "From 0.94 eV to 1.70 eV the crystal is hyperbolic: ε₁ is negative for one polarisation and positive for another, and in both larger in size than ε₂. The loss matters least at 1.28 eV, where ε is −30 + 16i across c and 28 + 7.6i along c. Its lower end is set by the negative ε₁, and just beyond it ε is −46 + 46i across c. Its upper end is set by the positive ε₁, and just beyond it ε is 32 + 33i along c. The next widest such range is from 0.43 to 0.71 eV."]}, "run_times": {"this_property": ["r²SCAN single point with independent-particle optics (6 atoms, 600 k-points, 84 bands, k·p interpolation between the k-points): 49 s on 4 vCPUs (AMD EPYC)."]}}